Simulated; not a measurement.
{"formula": "Fe3Rh2", "space_group": "P4/mmm", "property": "band gap", "method": {"name": "HSE06, without phonons or spin–orbit coupling", "program": "dft", "known_error": "In our tests HSE06 closed several narrow gaps, of up to 0.3 eV, and an optical one of 0.75 eV. A zero can also be false where the real crystal has a lower symmetry."}, "notes": ["The remaining notes are on the crystal's structure and ground state.", "r²SCAN puts the magnetic metals Cr, Fe and Co too low in energy beside many of their compounds, so one that has been made can seem unstable, most of all where that element is among its competing phases.", "r²SCAN can give a metal moments that are too large, or that the real one lacks, and can choose the wrong order."], "caution": "The crystal's structure or ground state is in some doubt; see the notes after the results.", "values": {"band_gap_eV": 0.0}, "structure": {"cell": {"a": 2.964, "c": 14.884}, "sites": [["Fe", "1a", 0, 0, 0], ["Fe", "1d", 0.5, 0.5, 0.5], ["Fe", "2g", 0, 0, 0.2044], ["Fe", "2g", 0, 0, 0.4074], ["Rh", "2h", 0.5, 0.5, 0.1017], ["Rh", "2h", 0.5, 0.5, 0.3043]], "relaxed_in": "r²SCAN", "starting_structure": "a calculated one from the Alexandria database"}, "ground_state": {"method": "r²SCAN", "program": "dft", "energy_above_hull_meV_per_atom": 7, "band_gap_eV": 0.0, "magnetic_order": "ferromagnetic"}, "notes_on_the_results": {"notes": ["Neither spin has a gap at the Fermi level in HSE06.", "The remaining notes are on the crystal's structure and ground state.", "The ground state leaves out spin–orbit coupling, which is strong on Rh, and can change or remove the moments, and with them the order and any gap."]}, "run_times": {"this_property": ["HSE06 single point with band energies (10 atoms, 162 k-points, bands at 14 k-points, spin-polarised): 71 s on 16 vCPUs (Intel Xeon).", "HSE06 single point (10 atoms, 162 k-points, spin-polarised): 31 s on 16 vCPUs (Intel Xeon).", "Together these used 27 vCPU-minutes."]}}